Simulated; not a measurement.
{"material": "amorphous LuPrO₃ on monolayer WS₂", "family": "amorphous insulators on monolayer channels", "design": {"channel": "WS2", "host": "Lu", "guest": "Pr", "share": 0.5, "nitrogen": 0}, "what": "one cell of amorphous LuPrO₃", "formula": "Lu19Pr19O57", "method": "Quenched from the melt with the learned potential PET-MAD, which also gave the vibrations, and relaxed with its cell in r²SCAN (our DFT code). The gap with vibrations is from one snapshot, so its difference from the gap at rest is noisy. A gap is at Γ. It passes over one filled level for every 20 anions, and up to as many empty ones that are spread over fewer than ten atoms. The optical permittivity is from r²SCAN in VASP.", "check_against_measurements": {"summary": "This method failed its check, against 20 barriers for holes by photoemission on MoS₂ and WS₂ of one or more layers. A change of insulator was 1.31 eV off (root mean square), where 0.5 was allowed and predicting no change gives 1.28. The values were 1.0 eV off, and the worst, one each of TiO₂ and ZnO, 2.5 eV. Three changes of channel on silica were 0.95 eV off, against 0.57. Six conduction edges by internal photoemission were from 0.4 eV too low to 1.4 eV too high. These figures are from before hydrogen was tethered to the anions in the melt. The channel's gap, which the barrier for electrons subtracts, is unchecked, as are the density, the permittivity and the bonds.", "properties": {}}, "known_limit": "Where our DFT code holds a lanthanide's 4f shell in the core, it uses pslibrary's PAW files with an added f projector. That projector was set by agreement with VASP, so a repeat in VASP isn't wholly independent.", "caveats": ["The learned potential treated Pr as La. DFT has Pr with its 4f shell in the core, so the edges leave out any 4f levels.", "By our own rule, a cell is partly crystallised if its cations' strongest Bragg peak is over half a perfect crystal's. Glassy ones have 0.15 to 0.4 of it, and some lie between.", "The hybrid's gaps of these glasses can miss those of real films by about 2 eV either way. Silica's is 9.9 eV against a measured 8.9 (Afanas'ev and Stesmans, 2000)."], "quench_ps": 13.8, "partly_crystallised": false, "density_g_cm3": 7.804, "optical_permittivity_zz": 4.011, "gap_ev": {"r2scan": 3.922, "hse06": 4.95, "dielectric_dependent_pbe0": 5.674, "dielectric_dependent_pbe0_with_vibrations": 5.39}, "cations": {"Lu": {"anions_around": 5.737, "median_bond_angstrom": 2.207}, "Pr": {"anions_around": 6.632, "median_bond_angstrom": 2.436}}, "largest_force_left_ev_angstrom": 0.047, "structure_from_learned_potential": {"lattice_angstrom": [[11.416, 0.0, 0.0], [0.0, 11.416, 0.0], [0.0, 0.0, 11.416]], "sites_fractional": [["Lu", 0.7721, 0.1151, 0.9896], ["O", 0.3957, 0.9974, 0.6622], ["Lu", 0.0162, 0.3899, 0.6866], ["Lu", 0.9307, 0.866, 0.9584], ["O", 0.2043, 0.0092, 0.1866], ["Lu", 0.4291, 0.8259, 0.7216], ["Lu", 0.0801, 0.8625, 0.2205], ["O", 0.8235, 0.1639, 0.4233], ["O", 0.7449, 0.4659, 0.1639], ["Pr", 0.8108, 0.3557, 0.3224], ["O", 0.0917, 0.3518, 0.8569], ["O", 0.397, 0.181, 0.5022], ["O", 0.2253, 0.7923, 0.1097], ["Pr", 0.3448, 0.1274, 0.2871], ["O", 0.0692, 0.8263, 0.4018], ["Lu", 0.1002, 0.3276, 0.4241], ["O", 0.3248, 0.4719, 0.8747], ["Lu", 0.0124, 0.3701, 0.0402], ["O", 0.1785, 0.454, 0.0759], ["O", 0.5582, 0.6583, 0.3379], ["O", 0.8605, 0.0171, 0.8563], ["Pr", 0.3522, 0.3988, 0.6841], ["O", 0.9637, 0.0123, 0.254], ["Pr", 0.426, 0.6388, 0.5004], ["Lu", 0.6354, 0.846, 0.9941], ["Pr", 0.7458, 0.8773, 0.7003], ["O", 0.4811, 0.5764, 0.6959], ["Pr", 0.4158, 0.7851, 0.2166], ["O", 0.2866, 0.7551, 0.6083], ["O", 0.2961, 0.7046, 0.3596], ["O", 0.5524, 0.1448, 0.3164], ["Pr", 0.7781, 0.2405, 0.61], ["O", 0.3165, 0.7694, 0.8671], ["O", 0.3783, 0.188, 0.0664], ["Lu", 0.2485, 0.1355, 0.6034], ["O", 0.3816, 0.9375, 0.374], ["O", 0.547, 0.4225, 0.0256], ["O", 0.9032, 0.5242, 0.9876], ["Pr", 0.5377, 0.0009, 0.4941], ["Pr", 0.5107, 0.1344, 0.7818], ["O", 0.9406, 0.4003, 0.4963], ["O", 0.7297, 0.9038, 0.4284], ["Lu", 0.8764, 0.6122, 0.811], ["O", 0.661, 0.0727, 0.6485], ["O", 0.3893, 0.4444, 0.4786], ["Lu", 0.83, 0.6354, 0.1378], ["O", 0.6777, 0.5572, 0.842], ["O", 0.7902, 0.7744, 0.8771], ["Pr", 0.754, 0.0373, 0.2716], ["O", 0.8887, 0.2507, 0.9542], ["O", 0.1302, 0.1328, 0.4191], ["O", 0.7308, 0.2051, 0.1552], ["Lu", 0.2618, 0.3088, 0.9602], ["O", 0.9376, 0.8603, 0.6373], ["O", 0.0206, 0.581, 0.6792], ["O", 0.8266, 0.4157, 0.736], ["O", 0.5703, 0.8964, 0.826], ["Lu", 0.7056, 0.7221, 0.437], ["O", 0.9605, 0.7695, 0.118], ["Pr", 0.1149, 0.8105, 0.7254], ["O", 0.0239, 0.717, 0.8803], ["O", 0.1022, 0.9475, 0.8992], ["O", 0.1763, 0.3216, 0.5959], ["O", 0.9687, 0.1899, 0.6564], ["Pr", 0.1892, 0.6388, 0.9808], ["Pr", 0.988, 0.6158, 0.4756], ["O", 0.8362, 0.6358, 0.3309], ["Lu", 0.0813, 0.1544, 0.2151], ["Pr", 0.0308, 0.138, 0.8439], ["O", 0.6727, 0.3894, 0.4899], ["Lu", 0.2409, 0.8577, 0.4639], ["O", 0.5529, 0.8052, 0.5724], ["Lu", 0.6582, 0.4989, 0.663], ["Lu", 0.5704, 0.5349, 0.1856], ["O", 0.2249, 0.2892, 0.2792], ["O", 0.9854, 0.3166, 0.2305], ["Lu", 0.5122, 0.315, 0.4318], ["O", 0.1551, 0.9742, 0.5967], ["O", 0.7609, 0.6507, 0.6028], ["O", 0.118, 0.1997, 0.0352], ["O", 0.128, 0.5087, 0.3839], ["O", 0.4019, 0.6038, 0.1177], ["O", 0.4764, 0.9136, 0.0721], ["Pr", 0.4837, 0.5856, 0.9106], ["O", 0.554, 0.3236, 0.6982], ["O", 0.3062, 0.2078, 0.7878], ["O", 0.7665, 0.9476, 0.0734], ["Pr", 0.9763, 0.009, 0.4902], ["Pr", 0.2849, 0.9643, 0.0009], ["Lu", 0.5452, 0.2535, 0.1177], ["O", 0.4905, 0.3778, 0.2579], ["Pr", 0.2805, 0.4831, 0.2596], ["O", 0.6505, 0.6861, 0.0911], ["O", 0.619, 0.1959, 0.9413], ["Pr", 0.7345, 0.3951, 0.947]]}, "structure_after_r2scan": {"lattice_angstrom": [[11.509, 0.305, -0.096], [0.305, 11.175, -0.474], [-0.096, -0.474, 11.467]], "sites_fractional": [["Lu", 0.8026, 0.1152, 0.0272], ["O", 0.3983, 0.9986, 0.6682], ["Lu", 0.0159, 0.3846, 0.6847], ["Lu", 0.9358, 0.8663, 0.9784], ["O", 0.2155, 0.0161, 0.1869], ["Lu", 0.4337, 0.8221, 0.7252], ["Lu", 0.0815, 0.8731, 0.2091], ["O", 0.834, 0.1538, 0.4205], ["O", 0.7428, 0.4608, 0.1521], ["Pr", 0.8147, 0.3581, 0.3152], ["O", 0.086, 0.3492, 0.8549], ["O", 0.4088, 0.1948, 0.5187], ["O", 0.2259, 0.794, 0.11], ["Pr", 0.3397, 0.1151, 0.3136], ["O", 0.0642, 0.8628, 0.3893], ["Lu", 0.11, 0.3258, 0.4217], ["O", 0.3152, 0.4816, 0.8616], ["Lu", 0.01, 0.3868, 0.0318], ["O", 0.179, 0.4584, 0.0733], ["O", 0.5467, 0.6505, 0.3391], ["O", 0.8648, 0.009, 0.8681], ["Pr", 0.3668, 0.3983, 0.6697], ["O", 0.9703, 0.0209, 0.1347], ["Pr", 0.4158, 0.6394, 0.4946], ["Lu", 0.6272, 0.8476, 0.9996], ["Pr", 0.7545, 0.8832, 0.7181], ["O", 0.4755, 0.5894, 0.6917], ["Pr", 0.409, 0.7832, 0.2184], ["O", 0.2789, 0.7618, 0.6115], ["O", 0.2828, 0.7038, 0.3557], ["O", 0.5514, 0.1206, 0.3391], ["Pr", 0.763, 0.2439, 0.6081], ["O", 0.3419, 0.7674, 0.8795], ["O", 0.4003, 0.1735, 0.9989], ["Lu", 0.2586, 0.1357, 0.6118], ["O", 0.3761, 0.9289, 0.3911], ["O", 0.5434, 0.4127, 0.0126], ["O", 0.8915, 0.5278, 0.987], ["Pr", 0.5354, 0.9961, 0.5099], ["Pr", 0.5167, 0.1369, 0.8001], ["O", 0.944, 0.3979, 0.4894], ["O", 0.7081, 0.8949, 0.4222], ["Lu", 0.8749, 0.6117, 0.8198], ["O", 0.6691, 0.0719, 0.6569], ["O", 0.3841, 0.4417, 0.4676], ["Lu", 0.8171, 0.6364, 0.1447], ["O", 0.6712, 0.5718, 0.8477], ["O", 0.7913, 0.7798, 0.8875], ["Pr", 0.7333, 0.0315, 0.2829], ["O", 0.8971, 0.2524, 0.9645], ["O", 0.1606, 0.1166, 0.4367], ["O", 0.717, 0.2077, 0.1827], ["Lu", 0.2653, 0.3136, 0.9367], ["O", 0.9382, 0.8577, 0.626], ["O", 0.0152, 0.5807, 0.6815], ["O", 0.8245, 0.419, 0.7335], ["O", 0.5659, 0.9108, 0.8339], ["Lu", 0.6913, 0.7156, 0.4451], ["O", 0.9561, 0.7591, 0.1318], ["Pr", 0.1075, 0.8037, 0.7281], ["O", 0.0268, 0.7113, 0.8873], ["O", 0.1076, 0.9371, 0.8977], ["O", 0.1788, 0.3261, 0.5977], ["O", 0.9565, 0.1923, 0.6598], ["Pr", 0.1959, 0.6362, 0.9773], ["Pr", 0.9744, 0.6101, 0.4857], ["O", 0.8253, 0.617, 0.337], ["Lu", 0.0907, 0.1625, 0.1688], ["Pr", 0.0258, 0.1237, 0.8384], ["O", 0.6657, 0.3906, 0.488], ["Lu", 0.2309, 0.8651, 0.469], ["O", 0.5508, 0.7936, 0.5738], ["Lu", 0.6558, 0.5156, 0.6672], ["Lu", 0.5655, 0.5267, 0.1794], ["O", 0.2242, 0.2807, 0.2709], ["O", 0.9864, 0.3225, 0.2159], ["Lu", 0.5162, 0.3109, 0.4159], ["O", 0.1455, 0.9898, 0.6369], ["O", 0.7632, 0.6575, 0.6114], ["O", 0.147, 0.1872, 0.005], ["O", 0.1287, 0.5083, 0.3934], ["O", 0.3949, 0.5956, 0.1155], ["O", 0.4727, 0.9193, 0.0944], ["Pr", 0.4782, 0.5871, 0.9113], ["O", 0.5771, 0.3354, 0.7212], ["O", 0.3248, 0.2288, 0.7718], ["O", 0.7502, 0.9463, 0.0868], ["Pr", 0.9814, 0.0237, 0.5134], ["Pr", 0.293, 0.9683, 0.9982], ["Lu", 0.5432, 0.2466, 0.0949], ["O", 0.4835, 0.3706, 0.2455], ["Pr", 0.2753, 0.4839, 0.2571], ["O", 0.6344, 0.6881, 0.0979], ["O", 0.6527, 0.1889, 0.9464], ["Pr", 0.7299, 0.3881, 0.927]]}, "run_times": ["r²SCAN and HSE06 on the channel in our DFT code, 2 runs (3 to 12 atoms): 22 to 28 s each on 16 vCPUs (AMD EPYC, Intel Xeon).", "melt, quench and vibrations of the glass with PET-MAD, 6 runs (95 atoms): 1,451 to 1,990 s each on 4 vCPUs (AMD EPYC).", "r²SCAN relaxation of the glass in our DFT code, 6 runs (95 atoms): 149 to 1,392 s each on 16 vCPUs (AMD EPYC, Intel Xeon).", "levels of the glass in our DFT code, once with HSE06 and twice with dielectric-dependent PBE0, 6 runs (95 atoms): 384 to 648 s each on 16 vCPUs (AMD EPYC).", "melt and quench of the film with PET-MAD, 16 runs (117 atoms): 1,520 to 2,003 s each on 4 vCPUs (AMD EPYC).", "relaxation of the sheet on the film with PET-MAD and D3, 16 runs (153 atoms): 268 to 1,030 s each on 4 vCPUs (AMD EPYC, Intel Xeon).", "r²SCAN+rVV10 relaxation of the stack in our DFT code, 15 runs (153 atoms): 112 to 202 s each on 16 vCPUs (AMD EPYC).", "r²SCAN+rVV10 relaxation of the stack in our DFT code, with no result as it stopped with an error, 2 runs: 18 s each on 16 vCPUs (AMD EPYC)."]}